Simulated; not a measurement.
{"material": "amorphous Ge₄₂Se₅₈", "family": "selector and phase-change alloys", "design": {"base": "Se", "second": "Ge", "second_percent": 42, "third": null, "third_percent": 0, "fourth": null, "fourth_percent": 0}, "nominal_atomic_percent": {"Ge": 42.0, "Se": 58.0}, "method": "One cell of this glass, which learned potentials quenched from the melt and DFT then relaxed. One cell's values scatter about the glass's. The melts were cooled under a load, which was chosen to bring six trial glasses near their measured densities. So fast a quench leaves more disorder than a real glass has, and the composition may really crystallise or unmix. VASP then calculated the cells in r²SCAN+rVV10 at one k-point, without spin. A learned potential proposes how the ions follow a strain or a field, and directions in which it slides are pinned. That can leave one cell's modulus a fifth too high. The moduli are Voigt's averages, an upper bound. Neighbours are counted within 0.4 Å of the sum of their covalent radii but not across four-membered rings, and their means are over the atoms. The mean bond length averages each kind of bond's median. The formation energy is from the elements' crystals and molecules, with no correction. The electrons' responses are plain r²SCAN's. The spectrum is of independent electrons on a finer mesh, with the empty bands raised by HSE06's shift. Tauc's line is fitted where α is 100,000 to 400,000 per cm. The index is at 1550 nm, from that spectrum alone. The index leaves out the defects' absorption, below the Tauc gap or under 0.25 eV in r²SCAN. A nearly gapless cell's index can be a fifth from the others'.", "check_against_measurements": {"summary": "Against measurements on chalcogenide films and glasses, this method's mean error, and its root-mean-square error in a change, were: density 3% low and 4% (32 cases, and 1 with no value); Young's modulus 14% low and 20% (32 cases); index 7% high and 11% (18 cases); dielectric constant κ 4% high and 24% (8 cases, and 2 with no value); Tauc gap 22% low and 29% (27 cases). Over amorphous materials of all sorts, they were 1% high and 2% for 50 bond lengths, and 1% high and 13% for 53 coordination numbers. Between like materials the Tauc gap did no better than predicting no change. There were too few cases to judge dielectric constant κ. No formation energy or thermal conductivity was compared.", "properties": {"density": {"bar": "met", "least_change_taken_as_resolved": "10%"}, "Young's modulus": {"bar": "missed, with an error in a change of 20%, against a bar of 13% and 44% for predicting no change", "least_change_taken_as_resolved": "22%"}, "refractive index": {"bar": "missed, with an error in a change of 11%, against a bar of 3.5% and 22% for predicting no change", "least_change_taken_as_resolved": "13%"}, "mean bond length": {"bar": "missed, with an error in a change of 2.7% among films, against a bar of 2% and 22% for predicting no change", "least_change_taken_as_resolved": "4%"}, "mean coordination number": {"bar": "missed, with an error in a change of 13% (15% among films), against a bar of 10% and 69% for predicting no change", "least_change_taken_as_resolved": "17%"}}, "failed": {"Tauc gap, between like materials": "an error in a change of 29%, against a bar of 9% and 24% for predicting no change"}}, "atoms_in_the_cell": {"Ge": 42, "Se": 58}, "density_g_per_cm3": 4.52, "youngs_modulus_gpa": 22.357, "mean_coordination": 2.8, "mean_bond_length_angstrom": 2.431, "formation_energy_ev_per_atom": -0.164, "bulk_modulus_gpa": 17.487, "shear_modulus_gpa": 8.686, "failures": [], "structure_from_the_learned_potential": {"cubic_cell_side_angstrom": 13.992, "positions_angstrom": {"Ge": [[3.658, 9.818, 1.884], [2.647, 2.287, 9.058], [1.038, 1.789, 3.74], [3.067, 5.771, 10.049], [10.274, 10.85, 4.977], [13.306, 11.456, 10.542], [11.49, 6.897, 0.129], [7.107, 10.732, 3.597], [4.424, 2.917, 12.031], [5.134, 5.201, 3.487], [8.256, 13.652, 8.825], [10.221, 13.334, 12.433], [6.44, 4.96, 0.356], [9.027, 0.526, 3.524], [2.671, 4.465, 3.116], [13.256, 13.324, 0.328], [0.221, 13.805, 10.164], [6.805, 7.155, 2.597], [12.73, 5.499, 11.62], [3.591, 2.469, 5.612], [0.839, 10.261, 13.638], [4.216, 10.299, 10.967], [7.174, 1.437, 0.656], [0.907, 11.59, 3.098], [7.04, 10.179, 10.813], [7.487, 2.737, 5.877], [9.235, 7.318, 11.46], [10.788, 1.806, 8.316], [13.121, 6.297, 3.489], [5.577, 6.568, 10.901], [1.145, 8.843, 5.347], [6.496, 12.923, 13.011], [13.406, 9.127, 11.847], [10.194, 5.434, 8.826], [1.519, 9.648, 8.836], [10.887, 3.43, 5.027], [13.063, 1.646, 11.413], [0.428, 3.738, 11.203], [2.71, 8.167, 3.547], [8.063, 8.017, 8.22], [11.6, 13.385, 7.78], [6.667, 11.369, 6.982]], "Se": [[4.799, 6.513, 1.034], [8.304, 11.434, 12.683], [2.352, 0.816, 10.849], [0.946, 3.979, 8.872], [6.976, 0.787, 4.655], [5.432, 11.65, 4.957], [8.53, 9.113, 4.518], [4.398, 7.179, 4.815], [6.998, 6.056, 8.978], [1.6, 8.306, 10.789], [13.989, 9.816, 1.883], [6.846, 8.127, 12.3], [12.706, 1.576, 13.788], [1.401, 6.499, 2.365], [8.979, 11.907, 6.929], [3.562, 1.202, 3.687], [11.54, 11.803, 13.874], [10.329, 8.695, 13.192], [5.947, 13.02, 8.496], [2.42, 4.723, 12.285], [5.423, 3.956, 6.118], [0.49, 11.138, 5.394], [11.336, 7.432, 2.429], [4.615, 3.493, 9.55], [6.094, 9.878, 1.595], [8.731, 4.328, 4.655], [1.843, 4.081, 5.402], [2.464, 8.242, 7.206], [9.205, 9.363, 9.841], [13.754, 0.565, 7.968], [13.328, 10.383, 8.344], [10.933, 1.024, 4.87], [9.11, 12.128, 3.026], [6.216, 13.402, 1.342], [8.41, 5.766, 1.228], [7.191, 1.127, 12.281], [5.522, 2.984, 1.285], [6.076, 9.161, 7.645], [13.274, 7.3, 5.605], [13.555, 13.527, 2.721], [8.249, 2.23, 8.122], [3.058, 0.886, 7.232], [4.426, 12.486, 12.09], [13.76, 6.896, 13.351], [12.563, 3.952, 3.402], [9.852, 7.183, 6.986], [10.96, 2.57, 10.617], [10.91, 4.837, 13.082], [11.113, 12.431, 10.162], [6.52, 4.506, 12.025], [3.163, 12.04, 2.525], [2.891, 11.505, 9.258], [9.357, 1.748, 1.515], [11.763, 3.794, 7.224], [1.306, 12.64, 13.405], [12.087, 6.798, 9.761], [3.035, 9.23, 13.67], [1.358, 3.133, 1.653]]}}, "structure_relaxed_by_dft": {"cubic_cell_side_angstrom": 14.101, "positions_angstrom": {"Ge": [[3.819, 10.16, 1.889], [2.567, 2.379, 9.07], [0.959, 2.188, 3.7], [2.98, 5.905, 10.049], [10.246, 10.917, 5.138], [13.431, 11.454, 10.656], [11.434, 6.942, 0.212], [7.14, 10.686, 3.637], [4.383, 2.986, 12.012], [5.286, 5.431, 3.414], [7.957, 13.695, 8.965], [10.37, 13.359, 12.578], [6.547, 4.819, 0.283], [9.004, 0.383, 3.73], [2.808, 4.857, 2.975], [13.43, 13.446, 0.34], [0.168, 13.879, 10.298], [7.256, 6.953, 2.475], [12.789, 5.537, 11.766], [3.568, 2.657, 5.535], [0.91, 10.367, 13.752], [4.35, 10.555, 11.208], [7.264, 1.425, 0.817], [1.021, 11.833, 3.104], [7.222, 10.298, 10.79], [7.448, 2.618, 6.01], [9.273, 7.288, 11.54], [10.818, 1.663, 8.472], [13.281, 6.345, 3.208], [5.54, 6.667, 10.957], [1.256, 8.996, 5.277], [6.714, 13.07, 13.114], [13.507, 9.108, 12.059], [10.224, 5.338, 8.876], [1.515, 9.561, 8.956], [10.934, 3.163, 5.096], [13.181, 1.653, 11.544], [0.417, 3.816, 11.343], [2.967, 8.472, 3.545], [8.14, 7.999, 8.31], [11.579, 13.33, 7.94], [6.596, 11.416, 7.016]], "Se": [[5.159, 6.598, 0.968], [8.459, 11.488, 12.798], [2.321, 0.845, 10.832], [0.892, 4.123, 8.992], [6.906, 0.663, 4.782], [5.423, 11.6, 4.927], [8.574, 9.143, 4.684], [4.773, 7.476, 4.692], [6.964, 6.079, 9.034], [1.519, 8.132, 10.874], [0.107, 9.999, 1.925], [6.864, 8.27, 12.278], [12.842, 1.582, 13.922], [1.892, 6.907, 2.165], [8.901, 11.964, 7.166], [3.513, 1.323, 3.677], [11.756, 11.849, 14.002], [10.352, 8.716, 13.229], [5.697, 13.223, 8.23], [2.466, 4.846, 12.327], [5.474, 3.981, 6.143], [0.784, 11.371, 5.412], [11.144, 7.447, 2.456], [4.616, 3.464, 9.541], [6.22, 9.983, 1.57], [8.78, 4.123, 4.811], [1.93, 4.404, 5.238], [2.573, 8.386, 7.212], [9.382, 9.302, 9.894], [13.703, 0.469, 8.07], [13.459, 10.372, 8.441], [10.876, 0.713, 5.134], [9.119, 12.128, 3.121], [6.33, 13.443, 1.353], [8.621, 5.338, 1.182], [7.486, 1.18, 12.55], [5.533, 2.942, 1.332], [6.134, 9.196, 7.791], [13.374, 7.711, 5.336], [13.734, 13.751, 2.721], [8.211, 2.121, 8.268], [2.75, 1.121, 7.105], [4.722, 12.879, 11.942], [13.772, 6.908, 13.581], [12.393, 3.902, 3.482], [9.847, 7.058, 7.015], [11.024, 2.484, 10.755], [10.981, 4.853, 13.195], [11.158, 12.341, 10.286], [6.504, 4.53, 12.032], [3.23, 12.398, 2.406], [2.738, 11.492, 9.604], [9.422, 1.674, 1.785], [11.768, 3.617, 7.319], [1.347, 12.754, 13.45], [12.08, 6.775, 9.868], [3.192, 9.489, 13.754], [1.472, 3.461, 1.598]]}}, "run_times": ["melt and quench on a learned NEP in LAMMPS, and an anneal on PET-MAD-S 1.6, 6 runs (100 atoms): 879 to 1,271 s each on 4 vCPUs (AMD EPYC).", "r²SCAN+rVV10 relaxation in VASP, 6 runs (100 atoms): 599 to 1,491 s each on 16 vCPUs (AMD EPYC, Intel Xeon).", "r²SCAN response to a field in VASP, 4 runs (100 atoms): 952 to 1,137 s each on 16 vCPUs (Intel Xeon).", "r²SCAN+rVV10 force constants in VASP, 4 runs (100 atoms): 426 to 960 s each on 16 vCPUs (AMD EPYC, Intel Xeon).", "r²SCAN+rVV10 elastic constants in VASP, 6 runs (100 atoms): 595 to 1,159 s each on 16 vCPUs (AMD EPYC, Intel Xeon).", "HSE06 levels in VASP, 4 runs (100 atoms): 144 to 221 s each on 16 vCPUs (AMD EPYC, Intel Xeon).", "r²SCAN optical spectrum in VASP, 4 runs (100 atoms): 330 to 411 s each on 16 vCPUs (Intel Xeon)."]}